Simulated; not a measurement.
{"formula": "Zr6GeTe2", "space_group": "P-62m", "property": "optical response and colour of a metal", "method": {"name": "r²SCAN", "program": "dft", "known_error": "In our tests on 21 metals, its reflectance near 633 nm missed the measured one by 4 percentage points in the median, but by 19 to 28 in copper, TiN and AuAl₂, and in an earlier test by 38 in VN."}, "notes": ["The spectrum is that of independent particles, without local fields or spin–orbit coupling. The free electrons' damping isn't calculated, but taken as 0.1 eV. The transitions between bands are smeared by 0.1 eV, and their lifetimes, which would smooth peaks and dips, are left out.", "A reflectance is a flat surface's at normal incidence, and the colour is that of its mirror reflection in daylight. They and ε are means over polarisations. The film is free-standing and has that mean ε, and the sunlight is AM1.5G. The sphere is far smaller than the wavelength, and a value for a range is a mean over photon energy. The dip is the lowest clear local minimum from 390 to 750 nm, and its place is only rough.", "These are the figures of the magnetic order that is given, and can change much with that order. The plasma energy and colour can be far off if the moments are false.", "The lowest plasmon is taken as the first energy at which ε₁ rises through zero with an ε₂ under 2, or under 5 if that zero is sharp. The strongest peak of energy loss can lie far higher. Over 8 eV ε₁ often grazes zero, so the plasmon can be many eV wide, and another zero could have counted. Its energy hasn't been tested against measurement."], "caution": "The crystal's structure or ground state is in some doubt; see the notes after the results.", "values": {"unscreened_plasma_energy_of_free_electrons_eV": 2.05, "least_unscreened_plasma_energy_over_polarisations_eV": 1.98, "polarisation_of_plasmon_and_onset": "none, as they are those of the mean ε", "lowest_plasmon_eV": 17.71, "interband_onset_eV": null, "reflectance_percent": {"450 nm": 42, "550 nm": 60, "633 nm": 64, "650 nm": 63}, "permittivity_at_633_nm": {"ε1": -5.5, "ε2": 31}, "dip_in_reflectance": {"wavelength_nm": 430, "reflectance_percent": 41}, "interband_ε2": {"0.5 eV": 66, "0.75 eV": 41, "1 eV": 25, "1.25 eV": 31, "1.5 eV": 36, "2 eV": 29, "3 eV": 13, "5 eV": 9.1}, "plasmonic_quality_−ε1/ε2_at_633_nm": 0.17, "colour_CIELAB": {"L*": 82, "a*": 0, "b*": 16, "C*": 16}, "sunlight_absorbed_by_an_opaque_piece_percent": 43, "daylight_through_a_10_nm_film_percent": 23, "width_of_hyperbolic_range_eV": 0.0, "absorption_of_a_small_sphere_in_water_um2_per_um3": {"400 to 700 nm": 16, "700 to 1350 nm": 3.7}, "mean_interband_ε2_from_800_to_2500_nm": 36}, "structure": {"cell": {"a": 7.612, "c": 3.901}, "sites": [["Zr", "3f", 0.4036, 0, 0], ["Zr", "3g", 0.7536, 0, 0.5], ["Ge", "1a", 0, 0, 0], ["Te", "2d", "1/3", "2/3", 0.5]], "relaxed_in": "r²SCAN", "starting_structure": "a guess, made by putting other elements into another crystal's structure, and relaxing or resizing it with learned potentials"}, "ground_state": {"method": "r²SCAN", "program": "dft", "energy_above_hull_meV_per_atom": 38, "magnetic_order": "ferromagnetic"}, "notes_on_the_results": {"notes": ["The free electrons' plasma energy is 2.05 eV (2.1 across c and 2.0 along c). The mean ε₁ first rises through zero at 0.18 eV, but with an ε₂ of 152 that is too damped to count as a plasmon. The lowest zero that is sharp, or has little loss, is the plasmon at 17.71 eV.", "Up to 8 eV, the mean ε₂ of the transitions between bands has local peaks of 36 at 1.5 eV, 14 at 3.3 eV, 9.7 at 5.2 eV and 9.2 at 6.6 eV. It is already over 1 at 0.3 eV, the lowest energy that is looked at, so no onset is given. A clear window, in which it stays under 1 just above the plasmon, is looked for only where the plasmon lies under 5 eV.", "Between 0.5 and 5 eV, a small sphere of it in water absorbs with its most prominent peak at 4.40 eV, where its cross-section for each volume is 57 μm² per μm³ and ε is −1.4 + 6.6i for the polarisation that absorbs most. The sphere's plasmon needs ε₁ near −3.5 and a small ε₂.", "From 4.08 eV to 4.55 eV, ε₁ is negative for one polarisation and positive for another, and that is the widest of several such stretches. But to count as hyperbolic it has to be larger in size than ε₂ in both, and no such range is 0.05 eV wide. Within that stretch it comes nearest at 4.24 eV, where ε is −3.1 + 7.9i across c and 1.6 + 8.6i along c.", "The remaining notes are on the crystal's structure and ground state.", "DFT often gives a metal weak moments that the real one lacks, so this one's may not be real."]}, "run_times": {"this_property": ["r²SCAN single point with independent-particle optics (9 atoms, 637 k-points, 147 bands, k·p interpolation between the k-points, spin-polarised): 4.4 min on 4 vCPUs (AMD EPYC)."]}}